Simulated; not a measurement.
{"formula": "BaLaCo2O6", "space_group": "P4/mmm", "property": "magnetic ordering temperature, exchange couplings and magnons", "method": {"name": "r²SCAN linear response, with a classical Monte Carlo", "program": "The DFT code and UppASD 6.0.2", "known_error": "For each of ten metals of 3d elements in our tests, it gave too high an ordering temperature, by a factor of up to two, and for SrFeO₃ by four."}, "notes": ["These values belong to the calculated collinear order, which may well not be the real one, and another order would have others.", "The spins are turned slightly, with all the electrons free to relax, and the energy is mapped on E = −Σ J e·e over pairs of unit vectors, so a positive J favours parallel spins.", "The response is on a k-mesh of 1,183 points, with 112 empty bands and a smearing of 0.1 eV.", "The response leaves out the U with which the crystal was relaxed.", "The model leaves out anisotropy, which can hold a collinear order against a small gain.", "The Curie–Weiss temperature is much rougher than an ordering temperature, and can have the wrong sign where couplings compete.", "A coupling's neighbours are the number of such pairs that an atom of its first site has, on average.", "The remaining notes are on the crystal's structure and ground state.", "r²SCAN+U can choose the wrong magnetic order, or give one to a crystal that really has none."], "caution": "Some of these results are doubtful; see the notes after them.", "values": {"neel_temperature_K": null, "mean_field_temperature_K": null, "curie_weiss_temperature_K": -198, "model_keeps_the_order": false, "magnon_bandwidth_meV": null, "mean_spins_with_what_they_induce_μB": {"Co": 3.18}, "chief_couplings": [{"pair": "Co–Co", "distance_Å": 3.82, "neighbours": 1, "spins": "opposed", "J_meV": -27.6}, {"pair": "Co–Co", "distance_Å": 3.84, "neighbours": 1, "spins": "opposed", "J_meV": -55.1}, {"pair": "Co–Co", "distance_Å": 3.95, "neighbours": 4, "spins": "parallel", "J_meV": 9.9}, {"pair": "Co–Co", "distance_Å": 5.59, "neighbours": 4, "spins": "parallel", "J_meV": 2.1}, {"pair": "Co–Co", "distance_Å": 7.91, "neighbours": 4, "spins": "parallel", "J_meV": -6.8}, {"pair": "Co–Co", "distance_Å": 8.62, "neighbours": 8, "spins": "parallel", "J_meV": 1.8}, {"pair": "Co–Co", "distance_Å": 11.48, "neighbours": 1, "spins": "opposed", "J_meV": 11.9}]}, "structure": {"cell": {"a": 3.953, "c": 7.661}, "sites": [["Ba", "1a", 0, 0, 0], ["La", "1b", 0, 0, 0.5], ["Co", "2h", 0.5, 0.5, 0.2509], ["O", "1c", 0.5, 0.5, 0], ["O", "1d", 0.5, 0.5, 0.5], ["O", "4i", 0, 0.5, 0.269]], "relaxed_in": "r²SCAN+U (U = 2.3 eV on Co)", "starting_structure": "a calculated one from the Materials Project"}, "ground_state": {"method": "r²SCAN+U", "program": "dft", "energy_above_hull_meV_per_atom": 69, "magnetic_order": "antiferromagnetic"}, "notes_on_the_results": {"notes": ["An oxide or a halide without a gap is often a false metal, whose couplings can be far from the real crystal's.", "In this calculation it is a metal.", "All of one atom's couplings add up to: Co +87.9 meV. In such a sum each counts as positive where it favours this order. The model fades them out between 7 and 14 Å, and each sum is of the faded ones, though the chief couplings are given whole. Couplings that aren't listed change these sums markedly. In the model, parallel spins lie 70 meV per spin above this order, with the structure held.", "Cooled in UppASD, the model ends in a spiral or canted state, 16 meV per spin below this order. That gain is 27.0% of the cooled state's energy. In that state the Co–Co pairs at 3.95 Å that are parallel in this order have a mean cosine of +0.31, and the Co–Co pairs at 7.91 Å that are parallel in this order have a mean cosine of −0.81.", "In a classical Monte Carlo (UppASD) the cooled state orders at 250 K, against 461 K in mean field. Since that state isn't the collinear order that was calculated, neither of its temperatures is given as a value. Couplings from small turns may not hold so far from the calculated order, so they suggest only that turning some spins would lower it.", "The remaining notes are on the crystal's structure and ground state.", "Learned potentials relaxed some other structures of this formula and put them higher, and DFT didn't calculate them, so one may still be lower.", "The crystal comes out as a metal with its U, which suits insulators: a U favours moments, and an order of charges or orbitals that would open a gap can be missed."]}, "run_times": {"this_property": ["r²SCAN single point (10 atoms, 128 k-points, spin-polarised, light settings): 23 s on 4 vCPUs (AMD EPYC).", "r²SCAN single point with exchange couplings (10 atoms, 1,183 k-points, spin-polarised): 20 min on 16 vCPUs (AMD EPYC).", "UppASD, classical Heisenberg Monte Carlo temperature scan with the model's ground state (2 spins and 186 couplings per cell, supercells of some thousands of spins): 67 s on 16 vCPUs (AMD EPYC).", "Together these used 5.7 vCPU-hours."]}}